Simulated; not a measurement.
{"formula": "YScAu", "space_group": "P-62m", "property": "electric field gradients and quadrupole couplings", "method": {"name": "r²SCAN", "program": "dft", "known_error": "These runs use's own PAW data, which differ from the ground state's."}, "notes": ["The gradients are for atoms at rest. Vzz is the tensor's principal value of largest size. A coupling is the size of eQVzz/h, for the isotope's tabulated quadrupole moment Q (Stone, IAEA, INDC(NDS)-0833, 2021). A site's number counts its element's sites in the structure's order.", "Spin–orbit coupling is left out, which can move the gradients at and beside Au. In our tests it moved some heavy elements' by next to nothing, and Bi's in Bi₂Se₃ by over half."], "caution": "Some of these results are doubtful; see the notes after them.", "values": {"sites": {"Y": {"Vzz_1e21_V_per_m2": 3.54, "asymmetry": 0.55}, "Sc": {"Vzz_1e21_V_per_m2": -0.89, "asymmetry": 0.03, "isotope": "45Sc", "quadrupole_coupling_size_MHz": 4.75, "highest_NQR_line_MHz": 1.02}, "Au1": {"Vzz_1e21_V_per_m2": -19.8, "asymmetry": 0.0, "Vzz_axis": "along c", "isotope": "197Au", "quadrupole_coupling_size_MHz": 262, "highest_NQR_line_MHz": 131}, "Au2": {"Vzz_1e21_V_per_m2": -30.2, "asymmetry": 0.0, "Vzz_axis": "along c", "isotope": "197Au", "quadrupole_coupling_size_MHz": 399, "highest_NQR_line_MHz": 200}}}, "structure": {"cell": {"a": 7.199, "c": 4.786}, "sites": [["Y", "3f", 0.4089, 0, 0], ["Sc", "3g", 0.7428, 0, 0.5], ["Au", "1a", 0, 0, 0], ["Au", "2d", "1/3", "2/3", 0.5]], "relaxed_in": "r²SCAN", "starting_structure": "a calculated one from the Alexandria database"}, "ground_state": {"method": "r²SCAN", "program": "dft", "energy_above_hull_meV_per_atom": 23, "magnetic_order": "none"}, "notes_on_the_results": {"notes": ["By Löwdin's projections in the DFT code, Au1's d orbitals hold 9.50 electrons, and dxy + dx²−y² − (dxz + dyz)/2 − dz² is +0.01, with z along the axis of Vzz; Au2's d orbitals hold 9.51 electrons, and dxy + dx²−y² − (dxz + dyz)/2 − dz² is −0.01, with z along the axis of Vzz. These counts move charge from anions to cations, so they compare only between sites with like neighbours, and to about 0.03 electron. A positive imbalance makes Vzz more positive, but uneven p orbitals, which aren't counted, often outweigh it.", "The gradient at Au1 and Au2 is less sure than the known error says. Those of linear gold(I) were 11 to 38% too small, and those of square-planar gold(III) up to 1.9 mm/s off, most of all where the measured one is near zero.", "At Y and Sc, a coarser mesh of k-points may change the gradient by up to a quarter, or by 0.04 × 10²¹ V/m² where it is small.", "The remaining notes are on the crystal's structure and ground state.", "The crystal lies 23 meV per atom above another structure of this formula, one built by analogy with a form of CeAuZn, in space group Pnma."]}, "run_times": {"this_property": ["r²SCAN single point with electric field gradients (9 atoms, 2,448 k-points): 2.8 min on 4 vCPUs (Intel Xeon).", "r²SCAN single point with electric field gradients on a coarser k-mesh as a check (9 atoms, 1,053 k-points): 61 s on 4 vCPUs (Intel Xeon).", "r²SCAN single point (9 atoms, 539 k-points): 30 s on 4 vCPUs (AMD EPYC).", "Together these used 17 vCPU-minutes."]}}